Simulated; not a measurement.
{"property": "core-level binding energies and their shifts (XPS)", "surface": "α-cristobalite SiO₂(101) with 4.9 single silanols per nm²", "species": "acetone (acetone), adsorbed whole. No atom of it is within bonding distance of the surface. It accepts 2 hydrogen bonds.", "structure_from": "r²SCAN+rVV10 in our DFT code relaxed it, after a search with a learned potential. It's the lowest structure found in which the adsorbate stays whole, and its reactions, which may lead lower, weren't searched for. In that functional it lies at -0.85 eV from the clean slab and the free adsorbate.", "series": ["Core levels after adsorption of aldehydes and ketones on α-cristobalite SiO₂(101) with 4.9 single silanols per nm², changing the groups on the carbonyl", "Core levels after adsorption of acetone on hydroxylated crystalline oxides, changing the oxide", "Core levels after adsorption of acetone on hydroxylated SiO₂, changing its form and face", "Core levels after adsorption of acetone on the metals, nitrides and oxides that meet in selective deposition, changing the surface"], "slab": "The slab was cut from the bulk crystal, with two sheets of tetrahedra. Its lowest layers are held at the bulk's places, and their cut bonds are capped with H. Its top was annealed with the learned potential PET-MAD-S 1.6, and r²SCAN+rVV10 then chose among several forms. Here its cell has 65 O, 32 Si, 22 H and 3 C in all, on 1.63 nm², which makes 0.61 of the added species per nm².", "definition": "A binding energy is the energy that takes one electron out of that atom's core shell, with the other electrons relaxed and the nuclei held, as in the main line of an X-ray photoelectron spectrum (XPS). It counts from the clean face's vacuum level, with the substrate's own lines held where they are on the clean face, as spectra are aligned in practice. A measured spectrum counts from the sample's Fermi level, and so lies several eV lower, so it's the distances between the lines here, the substrate's included, that compare with one. A shift is this line less the other, so that a positive one is a higher binding energy. Its initial-state part is the change in the depth of the shell's Kohn–Sham level without a hole, and its final-state part is the rest, which is negative where the hole is better screened. Satellites, multiplets and vibrations are left out.", "method": "Plane-wave PAW DFT in VASP 6.6.1, in r²SCAN, HSE06 and PBEsol, all on that one structure, with a cutoff of 450 eV, real-space projectors, Gaussian smearing of 0.05 eV, the Γ point, and the Coulomb kernel cut off across the vacuum. The PAW files are O, Si_GW, H and C. Each energy is the difference of two self-consistent total energies, with and without the hole (ΔSCF). The hole is spherical and has no spin, and the rest of the core is frozen. The runs have no spin. The electron leaves the slab. Our own classical correction turns the thin slab, with a hole in every cell, into a thick solid with one hole. It treats the hole as a charge in a layered dielectric (after Komsa and Pasquarello, Phys. Rev. Lett. 110, 095505, 2013), whose permittivity is the slab's own answer to a field in r²SCAN. With a hole the bands' fillings are held, with few or no empty bands, so VASP's warnings of too few bands and of their order are expected. The energy is minimised until a step gains under 3 meV, or for at most 16 steps (twice, if those still gain over 30), in PBEsol from the ground state's orbitals, and then in each other functional from the last one's. That aims at the state which grows out of the ground state, though where the hole pulls an empty level down, electrons can drift into it. Charges are Bader's, from critic2, and count the hole's own. They're only a rough guide to a shift, since a hole makes its atom's basin swell, and the border between two atoms of one element moves easily. So a species' gain of Bader electrons overstates what the hole draws from the slab, most of all where its atom is bonded to the surface. A bond here is a distance within about 0.4 Å of the sum of two covalent radii.", "scale": "The calculation gives only differences, so each functional is made to match one measured line of each element, which no shift depends on: O 1s at 539.9 eV in H2O gas (as given by Ozaki et al., 2016); C 1s at 290.84 eV in CH4 gas (as given by Wang and Chong, 2025); Si 2p3/2 at 107.1 eV in SiH4 gas (our estimate from the 107.3 eV that Ozaki et al., 2016 give for Si 2p, which we take for the doublet's centre).", "known_errors": "Our lab check was on OH, water and small molecules on oxides, half of them on TiO₂. r²SCAN missed 14 measured shifts between two lines of one element in one sample by 0.30 eV on average, or 11% of their mean size (HSE06 by 0.31 eV and PBEsol by 0.29 eV), and by 1.1 at most, and had the right sign in 14 of the 14 of 0.2 eV or more. It missed 4 distances between lines of unlike elements by 0.34 eV on average, or 0.16% (HSE06 by 0.26 eV and PBEsol by 0.53 eV), and by 0.5 at most. That met our own marks. It had no case like this one, with such a species on this sort of substrate, so these values' errors may be larger. On the molecules by which we chose the PAW files, r²SCAN's shifts differed on average from those of all-electron PySCF, whose whole core relaxes, by 0.03 eV for O (2%; 8 molecules; 0.05 eV in the final-state part alone), 0.05 eV for C (1%; 10 molecules; 0.03 eV in the final-state part alone) and 0.18 eV for Si (7%; 6 molecules; 0.11 eV in the final-state part alone). In tests on a few insulators and semiconductors, a line moved by 0.03 eV on average and 0.16 at most with the holes twice as far apart, at the same coverage (21 holes, in PBEsol); by 0.03 eV on average and 0.10 at most with a thicker slab (9 holes, in PBEsol); by 0.01 eV on average and 0.08 at most with a finer k-mesh (15 holes, in PBEsol); by 0.03 eV on average and 0.13 at most with a cutoff of 600 eV and exact projectors (9 holes, in r²SCAN). Between our thin slabs of one compound, the distance of the substrate's own lines from each other varies by up to about 0.4 eV (0.7 in SrTiO₃). No shift of a surface species from a free molecule was checked against measurements, and such a one also has the error of the face's vacuum level. The lines are for this coverage, and include the field of the species in the other cells. In three PBEsol tests outside metals, a quarter of the coverage moved a line by 0.14 to 0.37 eV, or 14 to 27% of the species' change to the vacuum level. A line also depends on its structure: bonds 0.02 Å shorter moved one molecule's Hf 4f by 0.22 eV.", "substrate": {"about": "Its own lines are of a hole on one atom near the clean slab's middle, which is only 4 Å under its outermost atoms, moved by their initial-state shifts to the mean of that element's atoms there.", "binding_energy_eV": {"Si 2p3/2": {"r²SCAN": 108.64, "HSE06": 108.69, "PBEsol": 108.4}, "O 1s": {"r²SCAN": 537.97, "HSE06": 537.95, "PBEsol": 537.94}}, "electronic_permittivity_in_the_slab's_middle_in_r²SCAN": 2.2, "change_of_the_vacuum_level_from_the_clean_face's_in_r²SCAN_eV": -0.57}, "lines": [{"line": "O 1s", "atom": "O1", "which_is": "O in acetone (which has no bond to the surface), bonded to C", "atoms_like_it_with_itself": 1, "bond_lengths_ang": {"C": [1.23]}, "hydrogen_bonds": ["accepted from O, 1.97 Å from the H", "accepted from O, 1.77 Å from the H"], "height_over_the_clean_face's_outermost_heavy_atom_ang": 0.9, "binding_energy_eV": {"r²SCAN": 538.4, "HSE06": 538.4, "PBEsol": 538.46}, "shifts": [{"from": "the substrate's own line", "eV": {"r²SCAN": 0.43, "HSE06": 0.45, "PBEsol": 0.52}, "initial-state_part_in_r²SCAN_eV": 0.56, "final-state_part_in_r²SCAN_eV": -0.13}, {"from": "free acetone's O bonded to C", "eV": {"r²SCAN": 0.62, "HSE06": 0.6, "PBEsol": 0.58}, "initial-state_part_in_r²SCAN_eV": 1.63, "final-state_part_in_r²SCAN_eV": -1.01}], "in_r²SCAN": {"bader_charge_without_and_with_the_hole_e": [-1.2, -0.69], "species'_gain_of_bader_electrons_with_the_hole": 0.1, "correction_for_the_hole's_images_already_included_eV": 2.19}}, {"line": "C 1s", "atom": "C2", "which_is": "C in acetone (which has no bond to the surface), bonded to O and 2 C", "atoms_like_it_with_itself": 1, "bond_lengths_ang": {"O": [1.23], "C": [1.49, 1.49]}, "height_over_the_clean_face's_outermost_heavy_atom_ang": 1.3, "doubt": "Its energy was slow to settle, probably as electrons drifted into a level that the hole pulls down. So every functional's value may include some or all of that transfer, and a measured line may be split, or lie higher. ", "binding_energy_eV": {"r²SCAN": 294.11, "HSE06": 294.32, "PBEsol": 294.03}, "shifts": [{"from": "free acetone's C bonded to O and 2 C", "eV": {"r²SCAN": 0.41, "HSE06": 0.49, "PBEsol": 0.33}, "initial-state_part_in_r²SCAN_eV": 1.39, "final-state_part_in_r²SCAN_eV": -0.98}], "in_r²SCAN": {"bader_charge_without_and_with_the_hole_e": [0.94, -0.08], "species'_gain_of_bader_electrons_with_the_hole": 0.15, "correction_for_the_hole's_images_already_included_eV": 2.19}}, {"line": "C 1s", "atom": "C3", "which_is": "C in acetone (which has no bond to the surface), bonded to 3 H and C", "atoms_like_it_with_itself": 2, "bond_lengths_ang": {"H": [1.09, 1.09, 1.1], "C": [1.49]}, "height_over_the_clean_face's_outermost_heavy_atom_ang": 1.7, "binding_energy_eV": {"r²SCAN": 291.18, "HSE06": 291.21, "PBEsol": 291.13}, "shifts": [{"from": "free acetone's C bonded to 3 H and C", "eV": {"r²SCAN": 0.05, "HSE06": 0.04, "PBEsol": -0.01}, "initial-state_part_in_r²SCAN_eV": 0.78, "final-state_part_in_r²SCAN_eV": -0.73}], "in_r²SCAN": {"bader_charge_without_and_with_the_hole_e": [-0.05, -1.15], "species'_gain_of_bader_electrons_with_the_hole": 0.07, "correction_for_the_hole's_images_already_included_eV": 2.23}}], "agreement_of_the_functionals": {"shifts_whose_sign_they_agree_on": 3, "shifts_whose_sign_they_disagree_on": 0, "other_shifts_within_0.1_eV_of_zero_in_one_or_more": 1, "their_mean_span": "0.09 eV, or 23% of the shifts' mean size"}, "clean_face's_top_atoms'_binding_energies_in_r²SCAN_eV": ["O bonded to H and Si, 0.3 Å deep: 538.52", "O bonded to 2 Si, 1.3 Å deep: 538.13", "O bonded to 2 Si, 1.9 Å deep: 538.04", "O bonded to 2 Si, 2.9 Å deep: 537.98"], "structure": {"about": "In Å, with z along the outward normal. The atoms with lines are numbered, and the rest of the species and the slab's nearest atoms follow.", "cell_ang": [[12.857, 0.0, 0.0], [-2.052, 12.692, 0.0], [0.0, 0.0, 21.0]], "atoms": ["O1 0.00 0.00 0.00", "C2 -0.70 -0.91 0.44", "C3 -2.13 -0.67 0.81", "C -0.16 -2.29 0.64", "H -0.47 -2.68 1.61", "H -0.62 -2.94 -0.12", "H 0.92 -2.32 0.54", "H -2.74 -1.55 0.60", "H -2.52 0.21 0.30", "H -2.17 -0.50 1.89", "H 1.55 -0.44 -0.73", "H -0.77 1.71 -0.62", "O -3.32 -3.65 -0.87", "O -1.85 -1.91 -2.24", "O 2.35 -0.78 -1.19", "O -1.31 2.30 -1.17", "O -0.67 0.40 -2.89", "H -3.21 -4.61 -0.84", "Si -3.11 -2.94 -2.32", "O 0.65 -1.82 -3.01", "O -0.71 -5.22 -2.66", "Si -1.52 1.76 -2.69", "Si -0.81 -1.17 -3.23", "H 2.74 2.17 -0.50", "O -3.05 1.38 -3.01", "Si 2.17 -1.38 -2.68", "O 2.08 2.78 -0.82"]}, "run_times": ["the ground state of a slab in VASP, in PBEsol and then r²SCAN and then HSE06, with its answer to a field (122 atoms): 1,069 s on 16 vCPUs (AMD EPYC).", "a core hole of a slab in VASP, in PBEsol and then r²SCAN and then HSE06, 3 runs (122 atoms): 704 to 1,029 s each on 16 vCPUs (AMD EPYC)."]}